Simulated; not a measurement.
{"formula": "Cd2SnSiAs4", "space_group": "I-4", "property": "Pockels effect", "method": {"name": "r²SCAN perturbation theory for χ⁽²⁾, the Raman tensors and the Born charges, and r²SCAN+rVV10 finite displacements for the vibrations at Γ, in a clamped cell at 0 K and at low optical frequency", "program": "The DFT code, with our own scripts for combining those by Veithen, Gonze and Ghosez's formula", "known_error": "The error of these figures isn't known, since our tests against measurement counted no such run."}, "notes": ["The values leave out spin–orbit coupling."], "caution": "Some of these results are doubtful; see the notes after them.", "structure": {"cell": {"a": 5.999, "c": 11.454}, "sites": [["Cd", "2a", 0, 0, 0], ["Cd", "2c", 0, 0.5, 0.25], ["Sn", "2b", 0, 0, 0.5], ["Si", "2d", 0, 0.5, 0.75], ["As", "8g", 0.228, 0.2697, 0.6333]], "relaxed_in": "r²SCAN+rVV10", "starting_structure": "a calculated one, made by putting other elements into a structure from the Materials Project or the Crystallography Open Database and relaxing it with the learned potential PET-OMat"}, "values": {"largest_r_pm_per_V": null, "largest_n3r_pm_per_V": null, "largest_n3r_over_the_permittivity_along_the_field_pm_per_V": null}, "ground_state": {"method": "r²SCAN+rVV10", "program": "dft", "energy_above_hull_meV_per_atom": 2, "magnetic_order": "none"}, "notes_on_the_results": {"notes": ["This run failed a check, so its figures are only in these notes, as calculated, and aren't given as values. In r²SCAN+rVV10 the least direct gap is only 0.58 eV, which is too small for us to rely on a response of third order.", "The electrons' response keeps r²SCAN's own gap, which is about 0.6 eV on its k-mesh, though a mesh can miss the band edges. The cell is clamped, as above its acoustic resonances, so the part that a piezoelectric strain adds is left out.", "r in pm/V, with its electrons' and its ions' parts in brackets, and x, y and z along a, b and c: r₆₃ = −4.42 (−5.02, +0.60), r₄₁ = −4.29 (−4.91, +0.62), r₅₁ = +0.92 (+0.88, +0.03), r₁₃ = +0.71 (+0.90, −0.19), and symmetry gives the rest.", "The largest coefficient for any polarisation of the light and direction of the field is 5.10 pm/V, for light polarised at θ = 55° from z and φ = −40° from x, and a field at θ = 54° from z and φ = −38° from x. The clamped permittivity along that field is 15.3.", "Of that coefficient, taken as positive, the electrons give +5.80 pm/V and the ions −0.70. The ions' largest parts come from the vibrations at 226 cm⁻¹ (−0.30 pm/V, with its kinetic energy 64% on As and 34% on Sn), 377 cm⁻¹ (−0.18 pm/V, with 81% on Si and 19% on As) and 189 cm⁻¹ (−0.13 pm/V, with 42% on As, 28% on Cd and 25% on Sn).", "The electrons' refractive index n at low frequency is 3.540 for light polarised across c and 3.579 along it. A field E changes the refractive index n by −n³rE/2.", "The product n³r reaches 229 pm/V, for about the same light and field as r.", "The ratio of n³r to the clamped permittivity along the field reaches 15.0 pm/V, for about the same light and field as r.", "The k-points, the basis and the real-space grids leave an error of up to about 33% of the largest entry of χ⁽²⁾ or of the Raman tensors. That is the program's own bound, whose part from the k-points was 2 to 25 times the true error in our tests.", "The remaining notes are on the crystal's structure and ground state.", "At its size, the gap in r²SCAN+rVV10 is typically 20 to 40% too narrow, by our tests, and can be under half the real one."]}, "run_times": {"this_property": ["r²SCAN DFPT Raman tensors and χ⁽²⁾ with their ground state, 2 runs (8 atoms, 1,200-point non-uniform k-mesh for the field's response in a reduced basis): 1.7 h (5×5×5 k-mesh) and 2.2 h (4×4×4 k-mesh) on 32 vCPUs.", "r²SCAN+rVV10 finite-difference Γ-point phonons with their ground state (8 atoms, 200 k-points): 3.3 min on 16 vCPUs (AMD EPYC).", "r²SCAN DFPT permittivity and Born charges with their ground state (8 atoms, 200 k-points, 5,280-point non-uniform k-mesh for the field's response in a reduced basis): 23 min on 32 vCPUs (AMD EPYC).", "Together these used 141 vCPU-hours."]}}